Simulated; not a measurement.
{"formula": "CrTi3Se6", "space_group": "R-3", "property": "relaxed structure and formation energy", "method": {"name": "r²SCAN", "program": "dft", "known_error": "On magnetic metals in our tests, it missed measured formation enthalpies by 0.08 eV per atom and volumes by 2% on average. Its competing phases and elements may have used any of our builds. Put on one zero, their energies agreed within 0.13 meV per atom in nine of ten, but about one magnetic run in fifty ended in another state."}, "notes": ["A learned potential took the relaxation's first steps, and DFT finished it. No distortion of lower symmetry was looked for, except any that an order of spins or orbitals brings, so the crystal may be unstable against one.", "The hull is built from a list of measured and predicted phases of these elements, in the same method. Most of those were relaxed by a learned potential and then loosely by DFT, which in a few left the potential's cell as it was.", "In our tests the cohesive energies of 22 transition metals missed by 0.4 eV per atom on average, and a compound carries its elements' errors in proportion.", "The states at the Fermi level are averaged over about 0.1 eV.", "A label such as Ti1 counts that element's sites, in the structure's order.", "Our list of phases has no other structure of this formula, so none was compared.", "Without a U, r²SCAN can turn an insulating sulfide or selenide with moments into a metal, as r²SCAN did GaV₄S₈ in our tests, though most such metals had no gap in HSE06 either.", "r²SCAN can give a metal moments that are too large, or that the real one lacks, and can choose the wrong order."], "values": {"formation_energy_eV_per_atom": -1.233, "energy_above_hull_meV_per_atom": 0, "cohesive_energy_eV_per_atom": 4.5, "band_gap_eV": 0.0, "states_at_fermi_level_per_eV_per_atom": 0.48, "unenhanced_sommerfeld_coefficient_mJ_per_K2_per_mol_of_atoms": 1.14, "density_g_per_cm3": 5.41, "volume_Å3_per_atom": 20.56, "magnetic_order": "antiferromagnetic", "kind_of_order_is_decided_in_this_method": true, "net_moment_μB_per_formula_unit": 0.0, "dimensions_of_bonding": 3, "is_polar": false, "nearest_neighbours_Å": {"Ti–Se": 2.55, "Cr–Se": 2.58}, "neighbours": {"Cr": "6 Se at 2.58 Å and 2 Ti at 3.13 Å [CrSe₆ octahedron]", "Ti1": "6 Se at 2.57 Å [TiSe₆ octahedron]", "Ti2": "6 Se (3 at 2.55 and 3 at 2.61 Å) and 1 Cr at 3.13 Å [TiSe₆ octahedron]", "Se": "3 Ti (1 at 2.55, 1 at 2.57 and 1 at 2.61 Å) and 1 Cr at 2.58 Å"}, "shortest_distances_of_other_pairs_Å": {"Ti–Ti": 3.59}, "lowest_mixture_of_other_formulas": [{"formula": "CrTi4Se8", "space_group": "C2/m", "share_of_atoms": 0.65, "formation_energy_eV_per_atom": -1.256, "structure_is_from": "OQMD"}, {"formula": "CrTi2Se4", "space_group": "C2/m", "share_of_atoms": 0.35, "formation_energy_eV_per_atom": -1.19, "structure_is_from": "the Materials Project"}], "energy_above_that_mixture_meV_per_atom": -1}, "structure": {"cell": {"a": 6.21, "c": 18.468}, "sites": [["Cr", "3a", 0, 0, 0], ["Ti", "3b", 0, 0, 0.5], ["Ti", "6c", 0, 0, 0.1697], ["Se", "18f", 0.0024, 0.3344, 0.0836]], "relaxed_in": "r²SCAN", "before_relaxation": {"source": "a calculated one from the Open Quantum Materials Database", "space_group": "R-3", "cell": {"a": 6.162, "c": 18.198}, "sites": [["Cr", "3a", 0, 0, 0], ["Ti", "3b", 0, 0, 0.5], ["Ti", "6c", 0, 0, 0.1663], ["Se", "18f", 0.0004, 0.3363, 0.081]]}}, "notes_on_the_results": {"notes": ["Through its 6 Se, Cr shares faces with 2 Ti, and corners with 12 Ti. Through its 6 Se, Ti1 shares edges with 6 Ti, and corners with 6 Cr. Through its 6 Se, Ti2 shares a face with 1 Cr, edges with 6 Ti, and corners with 3 Cr.", "The formation energy is relative to antiferromagnetic bcc Cr, ω-Ti (lower in r²SCAN than its usual form) and trigonal Se.", "The relaxed crystal is itself among the listed phases, one from OQMD."]}, "run_times": {"relaxation_and_ground_state": ["The learned potential PET-OMat, first guess at the structure, which DFT may not use (10 atoms): 8 s on 4 vCPUs (AMD EPYC).", "r²SCAN single point, 5 runs (spin-polarised): from 17 s (10 atoms, 100 k-points, light settings) to 52 s (20 atoms, 50 k-points, light settings) on 4 vCPUs, summing to 3.2 min.", "r²SCAN single point, 10 runs (spin-polarised): from 6 s (20 atoms, 50 k-points, light settings) to 32 s (10 atoms, 392 k-points, light settings) on 16 vCPUs (AMD EPYC), summing to 2.6 min.", "r²SCAN single point, 2 runs (20 atoms, spin-polarised, light settings): 4 s (160 k-points) and 6 s (200 k-points) on one H100 GPU.", "r²SCAN relaxation, 2 runs (spin-polarised): 12 s (10 atoms, 6×6×6 k-mesh, 6 steps) and 54 s (20 atoms, 100 k-points, 5 steps) on 16 vCPUs.", "r²SCAN single point (10 atoms, 245 k-points, spin-polarised, light settings): 2.3 min on 4 vCPUs (Intel Xeon Platinum 8259CL).", "r²SCAN single point with band energies (20 atoms, 256 k-points, bands at 118 k-points, spin-polarised): 5 s on one H100 GPU.", "Together these used 82 vCPU-minutes and 14 s of an H100."]}}